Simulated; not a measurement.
{"formula": "Sr5Nb4O15", "space_group": "P-3c1", "property": "relaxed structure and ground state", "method": {"name": "PBEsol", "program": "dft", "in_general": "The crystal is relaxed with density functional theory in a plane-wave PAW code, using PBEsol, a GGA functional, with spin. DFT starts from a learned potential's guess (PET-MAD or PET-OMat) where that lies near the starting structure, and from the starting structure too where the guess goes far. A few collinear magnetic orders are tried wherever a moment survives, and the relaxation keeps the starting symmetry unless such an order lowers it. All this is at 0 K, for perfectly ordered crystals, without zero-point energy, spin–orbit coupling, a Hubbard U or long-range dispersion forces."}, "values": {"volume_Å3_per_atom": 13.11, "density_g_per_cm3": 5.54, "formation_energy_eV_per_atom": -3.022, "band_gap_eV": 2.98, "least_direct_gap_eV": 3.03, "magnetic_order": "none"}, "structure": {"cell": {"a": 5.643, "c": 22.817}, "sites": [["Sr", "2a", 0, 0, 0.25], ["Sr", "4d", "1/3", "2/3", 0.0295], ["Sr", "4d", "1/3", "2/3", 0.359], ["Nb", "4c", 0, 0, 0.0906], ["Nb", "4d", "1/3", "2/3", 0.1972], ["O", "6f", 0.4545, 0, 0.25], ["O", "12g", 0.1, 0.3336, 0.4446], ["O", "12g", 0.1168, 0.3307, 0.6538]], "relaxed_in": "PBEsol", "starting_structure": "a measured one from the Crystallography Open Database", "before_relaxation": {"space_group": "P-3c1", "cell": {"a": 5.666, "c": 22.968}, "sites": [["Sr", "2a", 0, 0, 0.25], ["Sr", "4d", "1/3", "2/3", 0.0311], ["Sr", "4d", "1/3", "2/3", 0.3578], ["Nb", "4c", 0, 0, 0.0908], ["Nb", "4d", "1/3", "2/3", 0.1972], ["O", "6f", 0.4639, 0, 0.25], ["O", "12g", 0.1096, 0.3327, 0.4443], ["O", "12g", 0.1252, 0.3339, 0.6535]]}}, "measured": ["Measured at an unlisted temperature: a = 5.666 Å and c = 22.968 Å (Teneze et al., Zeitschrift für Kristallographie - New Crystal Structures 215, 11, 2000; COD 8101224). The relaxed volume is 1.5% smaller. In the measured cell, the relaxed fractional coordinates put every atom within 0.06 Å of its measured place."], "notes_on_the_results": {"notes": ["Relaxed Sr₅Nb₄O₁₅: space group P-3c1, 48 atoms in the primitive cell, 13.11 Å³ per atom, 5.54 g/cm³", "Neighbours: Sr1 has 12 O (3 at 2.56, 6 at 2.74 and 3 at 3.08 Å) [SrO₁₂ cuboctahedron]. Sr2 has 12 O (6 at 2.51 to 2.56 and 6 at 3.25 to 3.29 Å) [distorted SrO₁₂ anticuboctahedron]. Sr3 has 12 O (6 at 2.56 to 2.57 and 6 at 2.98 to 3.11 Å) [distorted SrO₁₂ cuboctahedron]. Nb1 has 6 O (3 at 1.86 and 3 at 2.18 Å) [NbO₆ octahedron, uneven bonds, angles 81 to 103°]. Nb2 has 6 O (3 at 1.94 and 3 at 2.04 Å) [NbO₆ octahedron, angles 87 to 96°]. O1 has 2 Nb at 2.04 Å (166° apart) and 4 Sr (1 at 2.56, 2 at 2.98 and 1 at 3.08 Å). O2 has 1 Nb at 1.86 Å and 3 Sr (1 at 2.51, 1 at 2.56 and 1 at 2.57 Å). O3 has 2 Nb at 1.94 and 2.18 Å (161° apart) and 4 Sr (2 at 2.56 to 2.74 and 2 at 3.11 to 3.29 Å). The shortest Sr–Nb distance is 3.45 Å and Sr–Sr 3.52 Å.", "Formation energy: −3.022 eV per atom, from fcc Sr (space group Fm-3m), bcc Nb (space group Im-3m) and O₂ molecules.", "Magnetism: no moments survive from a start with parallel spins.", "Band gap (PBEsol): 2.98 eV, indirect, from M to Γ. The least direct gap is 3.03 eV, at Γ."]}, "run_times": {"this_calculation": ["The learned potential PET-MAD, first guess at the structure, which DFT may not use (48 atoms): 15 s on 4 vCPUs (AMD EPYC).", "PBEsol single point (48 atoms, 16 k-points, spin-polarised): 20 s on 4 vCPUs (AMD EPYC).", "PBEsol single point (48 atoms, 98 k-points): 16 s on 16 vCPUs (AMD EPYC).", "PBEsol relaxation (48 atoms, 16 k-points, 7 steps): 8 s on 16 vCPUs (AMD EPYC).", "PBEsol single point with band energies, 2 runs (48 atoms, 16 k-points): 12 s (bands at 34 k-points) and 12 s (bands at 15 k-points) on 16 vCPUs.", "PBEsol single point with band energies (48 atoms, 16 k-points, bands at 6 k-points): 15 s on 4 vCPUs (AMD EPYC).", "Together these used 16 vCPU-minutes."]}}